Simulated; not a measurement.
{"formula": "C18H22I2N2O7", "space_group": "C2", "property": "Bader charges", "method": {"name": "r²SCAN+rVV10, with Bader's analysis of the density", "program": "our DFT code", "known_error": "In our tests on over 100 crystals, our DFT code's and VASP's mean charges of an element differed by 0.01 e in the median, and by about 0.3 e at most, in perchlorates, where our DFT code's match a calculation with all the electrons."}, "notes": ["Sites are numbered by element in the order of the structure's list, and are given only where an element's atoms differ by 0.05 e or more.", "A Bader charge is not an oxidation state: in a salt it's usually smaller, and in an alloy it also counts how the atoms share the space.", "Our own script averages the atoms' charges, and gives any maximum of the density on a bond between two like atoms of a non-metal or metalloid to those atoms.", "The values leave out spin–orbit coupling.", "The remaining notes are on the crystal's structure and ground state.", "In a crystal of molecules, the gap in r²SCAN+rVV10 was typically 35 to 45% narrower than by G₀W₀ in our tests."], "structure": {"cell": {"a": 18.594, "b": 5.871, "c": 9.484, "beta": 91.02}, "sites": [["C", "4c", 0.0733, 0, 0.237], ["C", "4c", 0.094, 0.2197, 0.4616], ["C", "4c", 0.1115, 0.0339, 0.3768], ["C", "4c", 0.1197, 0.0461, 0.1076], ["C", "4c", 0.1254, 0.2455, 0.5946], ["C", "4c", 0.1562, 0.2779, 0.1196], ["C", "4c", 0.1628, 0.8792, 0.4278], ["C", "4c", 0.1778, 0.093, 0.6437], ["C", "4c", 0.197, 0.911, 0.5574], ["H", "4c", 0.0272, 0.1146, 0.2292], ["H", "4c", 0.0348, 0.5656, 0.0449], ["H", "4c", 0.0524, 0.8265, 0.2287], ["H", "4c", 0.0541, 0.3411, 0.4242], ["H", "4c", 0.0856, 0.0406, 0.0126], ["H", "4c", 0.1537, 0.7019, 0.1046], ["H", "4c", 0.1748, 0.7262, 0.3684], ["H", "4c", 0.2017, 0.8737, -0.0011], ["H", "4c", 0.2155, 0.8861, 0.1682], ["H", "4c", 0.2365, 0.7889, 0.5958], ["H", "4c", 0.2373, -0.0124, 0.8015], ["O", "2a", 0, 0.6677, 0], ["O", "4c", 0.1163, 0.4489, 0.1272], ["O", "4c", 0.2071, 0.1229, 0.7737], ["O", "4c", 0.224, 0.2782, 0.127], ["N", "4c", 0.1756, 0.8669, 0.0933], ["I", "4c", 0.0873, 0.4924, 0.7349]], "relaxed_in": "r²SCAN+rVV10", "starting_structure": "a measured one from the Crystallography Open Database"}, "values": {"mean_charges_e": {"C": 0.26, "H": 0.29, "O": -1.27, "N": -1.15, "I": 0.14}, "charges_of_unlike_sites_e": {"C1": 0.02, "C2": 0.0, "C3": -0.02, "C4": 0.3, "C5": -0.26, "C6": 1.76, "C7": -0.05, "C8": 0.58, "C9": -0.02, "H1": 0.05, "H2": 0.61, "H3": 0.06, "H4": 0.07, "H5": 0.09, "H6": 0.53, "H7": 0.04, "H8": 0.49, "H9": 0.48, "H10": 0.07, "H11": 0.64}, "mean_basin_volumes_Å3": {"C": 9.4, "H": 4.6, "O": 17.0, "N": 12.3, "I": 45.7}}, "ground_state": {"method": "r²SCAN+rVV10", "program": "our DFT code", "energy_above_hull_meV_per_atom": 198, "magnetic_order": "none"}, "notes_on_the_results": {"notes": ["The basins leave out 3% of the cell, where the density is under 0.001 electrons per bohr³."]}, "run_times": {"this_property": ["Our DFT code, r²SCAN+rVV10 single point with Bader charges (51 atoms, 80 k-points): 27 s on 16 vCPUs (AMD EPYC)."]}}